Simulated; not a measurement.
{"formula": "Sr3RhPd", "space_group": "P2_1/c", "property": "magnetic ground state among collinear orders", "method": {"name": "r²SCAN", "program": "dft", "known_error": "On metals with no moment on V to Ni or in an f shell in our tests, it told rightly whether a magnet has a net moment or is an antiferromagnet in 4 of 7, gave moments to 7 of 18 that have no magnetic order, and made weak magnets' moments several times too large. Its competing phases and elements may have used any of our builds. Put on one zero, their energies agreed within 0.13 meV per atom in nine of ten, but about one magnetic run in fifty ended in another state."}, "notes": ["The moments are spins alone, and a site's is that within a sphere whose radius is about 0.4 of its atom's shortest bond."], "caution": "Some of these results are doubtful; see the notes after them.", "values": {"magnetic_order": "ferromagnetic", "kind_of_order_is_decided_in_this_method": false, "net_moment_μB_per_formula_unit": 0.13, "magnetisation_T": 0.01, "site_moments_μB": {"Rh": 0.09}, "spin_polarisation_at_fermi_level_percent": -11, "list_of_orders": [{"order": "parallel spins", "energy_meV_per_magnetic_atom": 0}, {"order": "no moments", "energy_meV_per_magnetic_atom": 2.7}]}, "structure": {"cell": {"a": 9.572, "b": 7.755, "c": 8.943, "beta": 109.33}, "sites": [["Sr", "4e", 0.0501, 0.019, 0.217], ["Sr", "4e", 0.2875, 0.6605, 0.1133], ["Sr", "4e", 0.3423, 0.1964, 1.0075], ["Rh", "4e", 0.0585, 0.1513, 0.5373], ["Pd", "4e", 0.409, 0.5279, 0.8419]], "relaxed_in": "r²SCAN", "starting_structure": "a calculated one from the Alexandria database"}, "ground_state": {"method": "r²SCAN", "program": "dft", "energy_above_hull_meV_per_atom": 45}, "notes_on_the_results": {"notes": ["By their coarse meshes of k-points, the list's energies can be several meV off.", "The polarisation is averaged over about 0.1 eV, and is negative since it favours the minority spin.", "The magnetic order is undecided, since the lowest states are too close to rank with confidence. The values are for one of them. DFT often gives a metal weak moments that the real one lacks, so this one's may not be real.", "No state is clearly lower than this one, of those found from seven collinear starts. The list's distances and energies, per Rh, are from rougher runs with fewer k-points, on the structure relaxed from parallel spins. With the full k-points, and relaxed only where that promised a gain, the best other state lies 2.9 meV per Rh higher. One rougher run, whose opposed spins are slight within the atomic spheres, ended 0.6 meV per Rh above parallel spins, and isn't counted among the other states."]}}